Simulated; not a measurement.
{"formula": "Rb2VI5Br", "space_group": "Fmm2", "property": "magnetic ordering temperature, exchange couplings and magnons", "method": {"name": "r²SCAN linear response, with a classical Monte Carlo", "program": "The DFT code and UppASD 6.0.2", "known_error": "For each of ten metals of 3d elements in our tests, it gave too high an ordering temperature, by a factor of up to two, and for SrFeO₃ by four."}, "notes": ["These values belong to the calculated collinear order, which may well not be the real one, and another order would have others.", "The spins are turned slightly, with all the electrons free to relax, and the energy is mapped on E = −Σ J e·e over pairs of unit vectors, so a positive J favours parallel spins.", "The response is on a k-mesh of 180 points, with 192 empty bands and a smearing of 0.1 eV.", "The response leaves out the U with which the crystal was relaxed.", "The model leaves out anisotropy, which can hold a collinear order against a small gain.", "The Curie–Weiss temperature is much rougher than an ordering temperature, and can have the wrong sign where couplings compete.", "A coupling's neighbours are the number of such pairs that an atom of its first site has, on average.", "An element's sites are numbered as they come in the structure.", "The values leave out spin–orbit coupling.", "The remaining notes are on the crystal's structure and ground state.", "r²SCAN+U+rVV10 can choose the wrong magnetic order, or give one to a crystal that really has none.", "With a U, an order of the d orbitals can distort a crystal far more than it really does."], "caution": "Some of these results are doubtful; see the notes after them.", "values": {"neel_temperature_K": null, "mean_field_temperature_K": 73, "curie_weiss_temperature_K": 73, "model_keeps_the_order": false, "magnon_bandwidth_meV": null, "mean_spins_with_what_they_induce_μB": {"V": 1.05}, "chief_couplings": [{"pair": "V–V", "distance_Å": 7.55, "neighbours": 4, "spins": "parallel", "J_meV": 4.56}, {"pair": "V–V", "distance_Å": 7.82, "neighbours": 4, "spins": "opposed", "J_meV": 0.13}, {"pair": "V–V", "distance_Å": 8.18, "neighbours": 4, "spins": "opposed", "J_meV": -0.12}, {"pair": "V–V", "distance_Å": 10.13, "neighbours": 2, "spins": "parallel", "J_meV": 0.62}, {"pair": "V–V", "distance_Å": 11.2, "neighbours": 2, "spins": "parallel", "J_meV": 0.37}]}, "structure": {"cell": {"a": 11.199, "b": 11.93, "c": 10.129}, "sites": [["Rb", "8b", 0.25, 0.25, 0], ["V", "4a", 0, 0, 0.2355], ["I", "4a", 0, 0, 0.51], ["I", "8c", 0, 0.2323, 0.249], ["I", "8d", 0.2469, 0, 0.2518], ["Br", "4a", 0, 0, 0.9974]], "relaxed_in": "r²SCAN+U+rVV10 (U = 1 eV on V)", "starting_structure": "a calculated one from the Alexandria database"}, "ground_state": {"method": "r²SCAN+U+rVV10", "program": "dft", "energy_above_hull_meV_per_atom": 68, "magnetic_order": "antiferromagnetic", "kind_of_order_is_decided_in_this_method": false}, "notes_on_the_results": {"notes": ["An oxide or a halide without a gap is often a false metal, whose couplings can be far from the real crystal's.", "In this calculation it is a metal. The moment on I1 (0.14 μB) counts as induced, and not as a spin.", "All of one atom's couplings add up to: V +18.9 meV. In such a sum each counts as positive where it favours this order. The model fades them out between 7 and 14 Å, and each sum is of the faded ones, though the chief couplings are given whole. In the model, parallel spins lie 0.05 meV per spin below this order, with the structure held.", "Cooled in UppASD, the model ends in another collinear order, 0.05 meV per spin below this order. That gain is 0.6% of the cooled state's energy. In that state the V–V pairs at 7.82 Å that are opposed in this order have a mean cosine of +1.00, and the V–V pairs at 8.18 Å that are opposed in this order have a mean cosine of +1.00.", "In a classical Monte Carlo (UppASD) the cooled state orders at 34 K, against 73 K in mean field. Since that state isn't the collinear order that was calculated, only the mean-field figure, which is nearly the same for both, is given as a value. In one direction its order has next to no stiffness, since its layers or chains are hardly coupled or since couplings cancel, and a lone layer or chain of such spins never quite orders. So the Monte Carlo's figure is only an estimate: the temperature at which the order spreads across the finite sample that was simulated, or across one of its layers. Whether and where the real crystal orders would depend on its anisotropy and on quantum fluctuations, which are left out.", "The remaining notes are on the crystal's structure and ground state.", "The crystal's relaxation began in space group I4mm with 9 atoms in the primitive cell, and didn't keep that symmetry.", "The magnetic order is undecided, since the orders that were compared may have ended in different structures or states.", "Against the structure on which the magnetic orders were first compared, the lowest one's relaxation strains the crystal by up to 4.8% and shifts atoms by up to 0.12 Å.", "The crystal comes out as a metal with its U, which suits insulators: a U favours moments, and an order of charges or orbitals that would open a gap can be missed.", "Spin–orbit coupling takes the ground state's density of states at the Fermi level from 0.40 to 0.62 per eV per atom. So large a change may come from a sharp peak, and is then unreliable."]}, "run_times": {"this_property": ["r²SCAN single point (18 atoms, 32 k-points, spin-polarised, light settings): 3.5 min on 4 vCPUs (Intel Xeon).", "r²SCAN single point with exchange couplings (18 atoms, 180 k-points, spin-polarised): 21 min on 32 vCPUs (Intel Xeon).", "UppASD, classical Heisenberg Monte Carlo temperature scan with the model's ground state (2 spins and 34 couplings per cell, supercells of some thousands of spins): 59 s on 16 vCPUs (AMD EPYC).", "Together these used 11 vCPU-hours."]}}